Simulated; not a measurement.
{"material": "amorphous SiO₂/largely crystalline HfO₂ with an oxide layer of 50% Dy and 50% Sm", "family": "dipole layers between amorphous silica and largely crystalline hafnia", "design": {"dopant": "Dy", "codopant": "Sm", "share": 50}, "added_cations_1e14_per_cm2": {"Dy": 3.63, "Sm": 3.63}, "method": "Learned potentials made this structure. NEP89 quenched the two films, and PET-MAD relaxed them, and then, with every mass set to 25 u, melted the middle of the stack at 5000 K, held it at 3200 K for 4.5 ps, cooled it to 1400 K in 9 ps and then to 100 K, and relaxed it. r²SCAN in our DFT code at 500 eV (PAW, Γ point, dipole correction) then relaxed it for up to 12 steps, towards 0.12 eV/Å. Atoms tagged 0 stayed where the potentials put them, and those tagged 2 moved as one body. The undoped stacks' and crystalline oxides' values were calculated beforehand in our DFT code, with the same PAW files. A threshold shift is the vacuum step of a blank, which is the same stack with a layer of HfO₂, less this stack's. The learned potential is poor for open 4f shells, so it melted Y in place of Dy, and only the DFT relaxation tells the two apart. There Dy is trivalent, with its 4f electrons held in the core, so their levels are left out of the gap. The learned potential is poor for open 4f shells, so it melted Y in place of Sm, and only the DFT relaxation tells the two apart. There Sm is trivalent, with its 4f electrons held in the core, so their levels are left out of the gap.", "check_against_measurements": "This method missed its check: for six elements, differences between mean shifts were 0.32 V off, where 0.25 was allowed and predicting no change gives 0.44. That supports a large change's direction, and not its size. The other quantities are unchecked. Measured with Dy alone, in other stacks: about −0.25 V from a 1 nm cap, of which an unknown share reached the interface (Van Elshocht et al., Journal of Vacuum Science and Technology B 27, 209, 2009). No measured shift was compared for Sm.", "limits": "There is no silicon channel, gate metal or fixed charge, and the layer was put at the interface by hand. The potentials have no explicit long-range electrostatics. PET-MAD's energies favour large dipoles more than r²SCAN's do, so it probably exaggerates differences between layers. The slab's free faces can set its gap. The melt's height is fixed by an assumed volume for each oxide, which the added thickness mostly repeats.", "note": "This is one small glass. Its step scatters from glass to glass by 0.6 to 1.2 V, depending on the layer, so only the mean of many is a prediction. A state's shares are as our DFT code divides it among the atoms, and another division would give other shares.", "caution": "Some of these results are doubtful; see the notes after them.", "zero_of_the_shifts": "The blank only adds HfO₂ to HfO₂, which should shift nothing, yet its vacuum step lies 0.26 ± 0.05 V from that of the stack with no layer, for an unknown cause. So the zero of these shifts is unsure by about that much, and those from the blank were mostly more negative than the measured ones.", "threshold_shift_of_all_cells_V": {"mean": -0.524, "standard_error": 0.077, "cells": 128, "mean_from_the_stack_with_no_layer": -0.259}, "r2SCAN": {"vacuum_step_hafnia_less_silica_eV": -0.372, "slab_gap_eV": 4.27, "highest_filled_state_shares": {"O": 0.95, "Si": 0.0, "Hf": 0.05, "Dy": 0.0, "Sm": 0.0}, "lowest_empty_state_shares": {"O": 0.57, "Si": 0.07, "Hf": 0.23, "Dy": 0.06, "Sm": 0.07}, "threshold_shift_V": -1.33, "largest_force_left_eV_per_angstrom": 0.118, "dopants": {"Dy": {"effective_coordination_number": 5.81, "oxygen_bond_angstrom": 2.288, "share_of_its_oxygens_on_Si": 0.17, "share_of_its_oxygens_on_Hf": 0.83}, "Sm": {"effective_coordination_number": 5.31, "oxygen_bond_angstrom": 2.351, "share_of_its_oxygens_on_Si": 0.53, "share_of_its_oxygens_on_Hf": 0.4}}, "Si_O_Si_bridges": 42, "oxygens_on_one_Si": 12, "O_O_bonds": 0}, "structure_from_the_learned_potentials": {"cell_angstrom": [10.5, 10.5, 29.0], "elements": "O O O O O Si Si Si Si O Si Si O O O O O O O O Si Si O O Si Si O O O O Si O O Si Si O O Si O O Si Si Si Si O Si O O O O O O Si Si O O O Si O O O O O Si O O O O O Si O O Hf O Hf Hf Hf Hf O O O O O O O O O O O Hf O O O O O O O O O O O O O O Hf Hf Hf O O O O O Hf Hf Hf O O O O O Hf Hf Hf Hf Hf Hf O Hf O Hf Hf O O O O O Hf Hf O O Hf O O O Dy O O O O O O Dy Sm O Sm Dy O O O Dy Sm Sm O O", "tags": "01101001111001001110010101100011110000111111101110000111000000000011100122111121112121122122212112121221121221212121121212212222112211112122211211111111111111111111", "positions_angstrom": [[1.5, 6.109, 8.549], [8.681, 5.56, 12.089], [9.784, 6.155, 9.81], [9.453, 1.032, 5.222], [3.419, 6.786, 18.426], [4.208, 8.184, 6.227], [9.647, 2.476, 6.017], [8.589, 3.901, 11.788], [1.973, 0.308, 16.383], [4.381, 10.221, 11.12], [7.307, 4.563, 9.453], [3.072, 6.487, 8.416], [7.533, 4.379, 7.919], [2.784, 1.388, 12.584], [8.498, 3.562, 5.604], [2.8, 2.696, 7.541], [2.464, 1.7, 9.935], [8.716, 8.81, 16.168], [3.92, 5.682, 12.605], [9.347, 2.106, 7.58], [7.524, 4.675, 6.332], [8.58, 6.611, 10.776], [7.769, 8.031, 7.661], [4.568, 2.653, 11.597], [6.704, 9.218, 7.691], [0.24, 7.052, 8.882], [9.679, 7.349, 13.9], [3.265, 4.152, 5.457], [8.193, 6.123, 5.948], [9.105, 8.671, 5.421], [2.978, 2.474, 11.272], [7.145, 3.176, 12.207], [9.263, 0.142, 9.706], [6.483, 0.02, 14.242], [9.963, 10.041, 5.734], [0.976, 9.902, 5.214], [5.645, 8.907, 6.506], [2.952, 1.328, 8.406], [6.409, 1.185, 10.459], [9.868, 3.324, 12.53], [2.773, 5.629, 11.478], [3.895, 0.069, 12.631], [9.86, 9.357, 10.59], [6.074, 2.669, 11.049], [8.663, 8.213, 10.997], [2.338, 2.895, 5.985], [7.962, 0.684, 14.25], [3.387, 6.316, 10.06], [7.228, 6.089, 10.017], [3.351, 7.867, 7.58], [0.69, 3.065, 5.853], [9.98, 10.101, 7.356], [4.397, 5.188, 6.095], [5.337, 0.093, 9.858], [5.978, 9.274, 9.172], [1.395, 6.272, 12.08], [5.934, 4.643, 5.892], [2.359, 10.478, 5.829], [3.961, 5.355, 7.664], [3.424, 9.337, 5.407], [2.252, 0.192, 7.462], [2.692, 1.472, 5.235], [4.458, 0.77, 8.67], [8.807, 7.499, 6.554], [10.143, 7.243, 7.417], [4.354, 6.725, 5.48], [0.404, 8.489, 9.638], [8.544, 3.766, 10.178], [5.976, 3.76, 9.862], [9.003, 0.622, 8.137], [7.481, 0.161, 7.708], [3.273, 9.246, 13.281], [3.846, 5.06, 23.357], [4.996, 3.309, 23.782], [7.334, 8.649, 19.626], [7.662, 5.224, 19.484], [2.079, 6.333, 16.592], [7.86, 7.646, 14.6], [10.246, 3.319, 23.786], [6.656, 10.455, 20.23], [1.384, 6.624, 20.176], [0.158, 5.711, 16.025], [2.554, 3.317, 23.733], [6.515, 8.964, 13.801], [5.316, 5.061, 21.968], [1.169, 10.29, 20.105], [8.954, 3.831, 15.04], [5.315, 8.562, 21.965], [10.242, 10.318, 23.781], [8.228, 0.253, 16.671], [7.8, 10.316, 23.731], [7.842, 8.566, 21.774], [5.317, 1.564, 21.963], [8.725, 7.261, 19.099], [2.551, 10.314, 23.728], [9.8, 2.068, 19.153], [1.424, 3.405, 20.154], [2.595, 1.569, 21.773], [4.61, 1.133, 18.302], [2.593, 8.568, 21.769], [7.714, 6.533, 16.31], [4.993, 10.313, 23.778], [4.99, 6.811, 23.78], [9.128, 4.957, 18.141], [5.414, 2.929, 18.119], [1.181, 10.319, 22.255], [4.675, 10.056, 17.104], [7.844, 5.065, 21.776], [10.242, 6.815, 23.782], [0.874, 7.664, 17.577], [7.799, 6.819, 23.731], [6.446, 6.774, 20.081], [6.434, 3.313, 22.256], [7.964, 1.439, 19.623], [1.184, 3.319, 22.257], [4.165, 3.949, 19.238], [1.785, 4.645, 17.727], [7.846, 1.568, 21.775], [3.391, 0.838, 15.719], [7.803, 3.316, 23.733], [2.545, 4.993, 19.592], [3.843, 8.562, 23.354], [9.094, 8.566, 23.359], [9.488, 6.945, 17.285], [6.43, 6.813, 22.257], [9.097, 5.065, 23.36], [2.549, 6.818, 23.724], [3.849, 1.562, 23.357], [5.181, 3.195, 16.092], [1.16, 1.601, 19.395], [6.432, 10.314, 22.256], [0.065, 8.568, 21.969], [6.916, 3.296, 19.93], [5.769, 8.699, 18.307], [8.496, 10.111, 18.586], [1.318, 3.286, 14.828], [9.097, 1.568, 23.36], [5.166, 6.783, 17.472], [0.067, 1.572, 21.97], [2.594, 5.063, 21.771], [1.179, 6.817, 22.253], [0.992, 10.375, 15.165], [9.604, 1.535, 16.282], [0.065, 5.067, 21.967], [10.419, 3.587, 16.888], [0.039, 9.814, 11.969], [2.368, 3.958, 11.341], [2.641, 9.67, 17.394], [4.099, 5.786, 16.044], [6.494, 6.21, 14.154], [2.09, 7.036, 14.707], [6.972, 4.572, 15.537], [9.941, 1.836, 14.175], [6.332, 5.04, 17.887], [1.044, 8.671, 13.592], [4.372, 7.164, 14.106], [1.481, 1.509, 17.418], [6.224, 0.114, 15.882], [4.79, 8.222, 16.078], [2.036, 8.436, 19.345], [0.17, 5.296, 13.75], [3.438, 2.777, 14.789], [5.186, 0.706, 13.486], [7.245, 1.837, 17.784]]}, "structure_after_r2SCAN": {"cell_angstrom": [10.5, 10.5, 29.0], "elements": "O O O O O Si Si Si Si O Si Si O O O O O O O O Si Si O O Si Si O O O O Si O O Si Si O O Si O O Si Si Si Si O Si O O O O O O Si Si O O O Si O O O O O Si O O O O O Si O O Hf O Hf Hf Hf Hf O O O O O O O O O O O Hf O O O O O O O O O O O O O O Hf Hf Hf O O O O O Hf Hf Hf O O O O O Hf Hf Hf Hf Hf Hf O Hf O Hf Hf O O O O O Hf Hf O O Hf O O O Dy O O O O O O Dy Sm O Sm Dy O O O Dy Sm Sm O O", "tags": "01101001111001001110010101100011110000111111101110000111000000000011100122111121112121122122212112121221121221212121121212212222112211112122211211111111111111111111", "positions_angstrom": [[1.5, 6.109, 8.549], [8.591, 5.532, 12.002], [9.714, 6.14, 9.754], [9.453, 1.032, 5.222], [3.339, 6.826, 18.176], [4.208, 8.184, 6.227], [9.647, 2.476, 6.017], [8.474, 3.878, 11.734], [1.988, 0.449, 16.125], [4.288, 10.172, 11.033], [7.184, 4.554, 9.427], [3.072, 6.487, 8.416], [7.533, 4.379, 7.919], [2.673, 1.326, 12.469], [8.498, 3.562, 5.604], [2.8, 2.696, 7.541], [2.372, 1.649, 9.885], [8.69, 8.847, 15.889], [3.774, 5.404, 12.626], [9.347, 2.106, 7.58], [7.524, 4.675, 6.332], [8.502, 6.596, 10.709], [7.769, 8.031, 7.661], [4.436, 2.682, 11.56], [6.704, 9.218, 7.691], [0.224, 7.042, 8.893], [9.586, 7.341, 13.696], [3.265, 4.152, 5.457], [8.193, 6.123, 5.948], [9.105, 8.671, 5.421], [2.855, 2.445, 11.208], [7.004, 3.222, 12.179], [9.216, 0.154, 9.692], [6.442, 0.017, 14.0], [9.963, 10.041, 5.734], [0.976, 9.902, 5.214], [5.645, 8.907, 6.506], [2.952, 1.328, 8.406], [6.335, 1.191, 10.482], [9.807, 3.267, 12.313], [2.724, 5.559, 11.401], [3.828, 0.052, 12.545], [9.776, 9.364, 10.568], [5.954, 2.683, 11.022], [8.593, 8.203, 10.931], [2.338, 2.895, 5.985], [7.922, 0.65, 13.973], [3.436, 6.261, 10.038], [7.136, 6.09, 9.962], [3.351, 7.867, 7.58], [0.69, 3.065, 5.853], [9.98, 10.101, 7.356], [4.397, 5.188, 6.095], [5.312, 0.072, 9.851], [5.98, 9.265, 9.169], [1.393, 6.352, 11.858], [5.934, 4.643, 5.892], [2.359, 10.478, 5.829], [3.961, 5.355, 7.664], [3.424, 9.337, 5.407], [2.252, 0.192, 7.462], [2.692, 1.472, 5.235], [4.458, 0.77, 8.67], [8.807, 7.499, 6.554], [10.143, 7.243, 7.417], [4.354, 6.725, 5.48], [0.357, 8.482, 9.665], [8.394, 3.726, 10.133], [5.846, 3.747, 9.802], [9.003, 0.622, 8.137], [7.481, 0.161, 7.708], [3.276, 9.208, 13.198], [3.716, 5.119, 23.039], [4.866, 3.368, 23.464], [7.262, 8.704, 19.328], [7.596, 5.286, 19.202], [2.023, 6.348, 16.385], [7.78, 7.671, 14.367], [10.116, 3.378, 23.468], [6.573, 10.507, 19.916], [1.263, 6.681, 19.861], [0.092, 5.747, 15.825], [2.424, 3.376, 23.415], [6.43, 8.965, 13.544], [5.186, 5.119, 21.65], [1.053, 10.342, 19.801], [8.934, 3.871, 14.81], [5.185, 8.621, 21.648], [10.112, 10.377, 23.463], [8.183, 0.287, 16.403], [7.67, 10.375, 23.413], [7.712, 8.625, 21.456], [5.187, 1.622, 21.645], [8.647, 7.276, 18.84], [2.421, 10.373, 23.41], [9.743, 2.105, 18.835], [1.296, 3.479, 19.857], [2.465, 1.628, 21.455], [4.589, 1.165, 18.059], [2.463, 8.626, 21.451], [7.593, 6.633, 16.117], [4.863, 10.372, 23.46], [4.86, 6.87, 23.463], [9.034, 4.978, 17.843], [5.375, 2.97, 17.89], [1.051, 10.378, 21.937], [4.62, 10.109, 16.844], [7.714, 5.124, 21.458], [10.112, 6.874, 23.464], [0.814, 7.731, 17.296], [7.669, 6.878, 23.414], [6.334, 6.828, 19.754], [6.304, 3.372, 21.938], [7.909, 1.484, 19.328], [1.054, 3.378, 21.94], [4.083, 4.004, 18.962], [1.719, 4.662, 17.458], [7.716, 1.627, 21.457], [3.392, 0.972, 15.46], [7.673, 3.375, 23.415], [2.457, 5.042, 19.313], [3.714, 8.621, 23.036], [8.964, 8.624, 23.041], [9.427, 6.978, 17.024], [6.3, 6.871, 21.939], [8.967, 5.124, 23.042], [2.42, 6.876, 23.406], [3.719, 1.621, 23.039], [5.237, 3.233, 15.871], [1.105, 1.659, 19.121], [6.302, 10.373, 21.938], [-0.065, 8.626, 21.651], [6.823, 3.331, 19.632], [5.702, 8.746, 18.023], [8.445, 10.145, 18.316], [1.292, 3.324, 14.603], [8.968, 1.627, 23.042], [5.112, 6.813, 17.253], [-0.063, 1.63, 21.652], [2.465, 5.121, 21.453], [1.049, 6.875, 21.935], [1.012, 10.463, 14.924], [9.582, 1.515, 15.996], [-0.065, 5.126, 21.649], [10.34, 3.578, 16.616], [-0.117, 9.925, 11.94], [2.209, 3.916, 11.227], [2.588, 9.769, 17.128], [4.057, 5.77, 15.824], [6.439, 6.206, 13.939], [2.057, 6.917, 14.471], [6.994, 4.605, 15.369], [10.054, 1.628, 13.842], [6.27, 5.069, 17.633], [0.999, 8.637, 13.474], [4.338, 7.126, 13.925], [1.455, 1.623, 17.157], [6.186, 0.102, 15.632], [4.667, 8.232, 15.841], [1.96, 8.5, 19.057], [0.154, 5.228, 13.566], [3.518, 3.042, 14.456], [5.142, 0.741, 13.293], [7.218, 1.884, 17.492]]}, "notes_on_the_results": {"known_limit": "Where our DFT code holds a lanthanide's 4f shell in the core, it uses pslibrary's PAW files with an added f projector. That projector was set by agreement with VASP, so a repeat in VASP isn't wholly independent. "}, "run_times": ["melt and quench of 2 cells with the learned potential PET-MAD, 64 runs (164 atoms): 3,714 to 6,602 s each on 4 vCPUs (AMD EPYC).", "r²SCAN relaxation in our DFT code, 128 runs (164 atoms): 125 to 1,239 s each on 16 vCPUs (AMD EPYC, Intel Xeon).", "HSE06 single point in our DFT code, 4 runs (164 atoms): 522 to 854 s each on 16 vCPUs (AMD EPYC, Intel Xeon)."]}